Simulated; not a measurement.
{"formula": "BaHfN2", "space_group": "P4/nmm", "property": "effective masses", "method": {"name": "r²SCAN without spin–orbit coupling or phonons, as the bare bands' conductivity masses, averaged over each edge's carriers at 300 K", "program": "The DFT code and BoltzTraP2 26.3.1", "known_error": "In our tests against HSE06 with spin–orbit coupling, r²SCAN's mean masses were 8% off for the electrons of 12 semiconductors and 13% off for the holes of nine, which were mostly too light."}, "notes": ["A carrier's mass is the harmonic mean over directions.", "The distance to the next band is the least at one k-point, among the states within 0.1 eV of the edge.", "Values are capped at 50 mₑ. A heavier mass is only rough, and the interpolation's noise can make it far too light.", "The remaining notes are on the crystal's structure and ground state.", "The gap in r²SCAN is typically 20 to 30% too narrow, by our tests."], "caution": "Some of these results are doubtful; see the notes after them.", "values": {"electron_mass_mₑ": 0.33, "electron_masses_by_direction_mₑ": {"in the ab plane": 0.22, "along c": "over 50"}, "electron_density_of_states_mass_mₑ": 1.0, "effective_density_of_conduction_states_at_300_K_per_cm3": 2.5e+19, "conduction_bottom_at": "Γ", "distance_to_the_next_conduction_band_eV": 0.1, "hole_mass_mₑ": 0.84, "hole_masses_by_direction_mₑ": {"in the ab plane": 0.61, "along c": 3.6}, "hole_density_of_states_mass_mₑ": 3.0, "effective_density_of_valence_states_at_300_K_per_cm3": 1.3e+20, "valence_top_at": "A", "distance_to_the_next_valence_band_eV": 0.0}, "structure": {"origin_choice": 2, "cell": {"a": 4.132, "c": 8.394}, "sites": [["Ba", "2c", 0.25, 0.25, 0.3486], ["Hf", "2c", 0.25, 0.25, 0.9145], ["N", "2a", 0.75, 0.25, 0], ["N", "2c", 0.25, 0.25, 0.679]], "relaxed_in": "r²SCAN", "starting_structure": "a calculated one from the Materials Project"}, "ground_state": {"method": "r²SCAN", "program": "dft", "energy_above_hull_meV_per_atom": 0, "magnetic_order": "none"}, "notes_on_the_results": {"notes": ["Electrons, whose edge lies at Γ: 0.22 mₑ in the ab plane and over 360 along c, with a harmonic mean of 0.33. Their density-of-states mass, with all bands and valleys, is 1.00 mₑ. At the edge's own wavevector, the next band lies 0.14 eV higher. Among the states within 0.1 eV of the edge, that vertical distance falls to about 0.10 eV.", "Two bands meet at the valence top.", "With spin–orbit coupling the valence top is at Z, so the holes' masses may differ from these."]}, "run_times": {"this_property": ["r²SCAN single point with band energies, 3 runs (8 atoms, 64 k-points): from 4 s (bands at 50 k-points) to 9 s (bands at 170 k-points) on 4 vCPUs, summing to 17 s.", "r²SCAN single point with band energies, 4 runs (8 atoms, 64 k-points): from 7 s (bands at 243 k-points) to 11 s (bands at 320 k-points) on 16 vCPUs, summing to 34 s.", "BoltzTraP2, band interpolation and Boltzmann transport (8 atoms, 6 bands, 678 irreducible k-points): 18 s on 4 vCPUs (Intel Xeon).", "Together these used 11 vCPU-minutes."]}}